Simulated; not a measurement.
{"formula": "PbTiO3", "space_group": "P4mm", "property": "point defect", "of": {"defect": "Ti on Pb's site"}, "method": {"name": "HSE06 supercell at one k-point, with the atoms relaxed from where r²SCAN left them after a search in PBEsol, and corrected for its size, with r²SCAN's changes of energy in a larger supercell of 125 atoms", "program": "VASP 6.6.1, with our DFT code for the band gap and the permittivities, and pydefect 0.10.1 for the correction", "known_error": "This sort of defect wasn't checked systematically, but donors' levels deeper than 0.1 eV were 0.3 eV from measured ones on average, and anion vacancies' 0.5 eV; those tests had no larger supercell and no relaxation in the hybrid."}, "notes": ["Charges from +2 to 0 were calculated, in a supercell of 60 atoms whose images lie 9.7 Å apart. There, at one mean-value k-point, away from Γ, VASP relaxed ten defect structures with PBEsol, and then, with r²SCAN, the best at each charge that the defect held. A relaxation stops, often at its first step in the second functional, once it is predicted to gain under 4 meV more in the first or 8 meV in the second, and that gain is counted. One that runs out of steps may have up to 50 meV left. The size correction (after Kumagai and Oba) uses a static permittivity of 17 to 52 by axis.", "Where Ti has a partly filled d or f shell, its levels are less sure, since its starting structures and spins are r²SCAN's, and a hybrid too can misplace such a shell.", "In such a compound of Pb and Ti, HSE06's gap may be too wide as well as too narrow, and the levels' depths err with it.", "The remaining notes are on the crystal's structure and ground state.", "The gap in r²SCAN is typically 20 to 30% too narrow, by our tests."], "caution": "Some of these results are doubtful; see the notes after them.", "values": {"host_band_gap_eV": 3.12, "stable_charges": [2, 1, 0], "further_charges_may_be_stable": true, "transition_levels": [{"charges": "+2/+1", "above_valence_band_eV": 1.52, "below_conduction_band_eV": 1.6}, {"charges": "+1/0", "above_valence_band_eV": null, "below_conduction_band_eV": null}], "capture_of_a_carrier": {"charge_before": 2, "captures": "electron", "zero_phonon_line_eV": 1.6, "relaxation_energy_eV": 0.91, "mean_phonon_energy_meV": 80, "huang_rhys_factor": 11.3, "classical_barrier_to_nonradiative_capture_eV": 0.13, "emission_peak_if_radiative_eV": 0.7, "emission_width_at_300_K_eV": 0.66}}, "structure": {"cell": {"a": 3.842, "c": 4.486}, "sites": [["Pb", "1a", 0, 0, 0], ["Ti", "1b", 0.5, 0.5, 0.4515], ["O", "1b", 0.5, 0.5, 0.8397], ["O", "2c", 0.5, 0, 0.3486]], "relaxed_in": "r²SCAN", "starting_structure": "a measured one from the Crystallography Open Database"}, "ground_state": {"method": "r²SCAN", "program": "our DFT code", "energy_above_hull_meV_per_atom": 0, "magnetic_order": "none"}, "notes_on_the_results": {"notes": ["VASP then relaxed the perfect cell and four of the defect's structures in HSE06, on the same lattice. The perfect cell's atoms moved by up to 0.03 Å, which gained 0.11 eV, and the defect's structures were given the same moves beforehand. The valence-band top is the perfect cell's highest level, moved by r²SCAN's step from its k-point to the true top. The gap of 3.12 eV is HSE06's by our DFT code on r²SCAN's structure, plus the 0.06 eV by which relaxing widened it at the cell's k-point. These values leave out spin–orbit coupling, which narrows the ground state's gap by 0.02 eV.", "With r²SCAN, VASP also relaxed the states that are stable or nearly so in a larger supercell, of 125 atoms whose images lie 12.4 Å apart, and corrected them likewise. That changed their energies by −0.15 eV at +2 and −0.09 eV at +1. HSE06 wasn't run in that cell, and its energies at those charges are given the same changes.", "As the Fermi level rises through the gap, the defect's charge goes from +2 to +1, then 0. (+2/+1) lies 1.52 eV above the valence-band top and 1.60 eV below the conduction-band bottom. (+1/0) isn't settled: at a charge of 0, a further electron may well be held like the one before it, but this method can't show by how much. It isn't known whether the defect can turn negative.", "Counting from the valence-band top, the study from r²SCAN's energies, in HSE06's gap of 3.06 eV on r²SCAN's structure, has (+2/+1) at 1.79 eV; (+1/0) not settled.", "At a charge of +2, it has 8 O at 1.88 to 2.96 Å, where Pb had 8 O at 2.46 to 2.82 Å, and lies 0.8 Å off the site. At a charge of +1, with one unpaired electron and 95% of the atoms' spin on one Ti, it has 5 O at 1.96 to 2.99 Å, where Pb had 8 O at 2.46 to 2.82 Å, and lies 0.8 Å off the site.", "At a charge of 0 it can rearrange, but the best such structure that was found misses being stable by 0.57 eV where it comes nearest: it has 5 O at 2.00 to 2.14 Å, where Pb had 8 O at 2.46 to 2.82 Å, and lies 0.8 Å off the site, and one O atom has moved 0.8 Å towards the defect's site.", "The defect's own relaxation in HSE06 gained 0.02 eV at +2, 0.03 eV at +1 and 0.22 eV at 0.", "At a charge of +2 the defect can capture an electron from the conduction-band bottom, which frees 1.60 eV. The atoms then move, by 2.3 amu^½ Å in mass-weighted distance, and give 0.91 eV to phonons, so the emission peaks at 0.70 eV. Of that relaxation, 0.31 eV is the correction for the cell's size, mostly for the ions' polarisation beyond it. The motion and its forces are only those within the cell. By the forces that set off that motion, the phonons' mean energy is 80 meV, and so the Huang–Rhys factor is 11. That makes the band 0.63 eV wide at half its height in the cold, and 0.66 eV at 300 K. The two states' parabolas cross 0.13 eV up, which is the classical barrier to capture without light. Any error in HSE06's gap passes into these energies. Stiff modes rule the phonons' mean energy, so the Huang–Rhys factor is a lower bound. In our one test, HSE06 put the emission of C in GaN 0.6 eV too low.", "These further numbers aren't settled. Another state at a charge of 0 isn't counted, since some of the charge is in a band. If it is counted, then by HSE06's own states, at +2, +1 and 0, (+1/0) lies 0.20 eV below the conduction-band bottom. The energy of so spread an electron depends on the cell. At its one k-point, the perfect crystal's lowest empty level lies 0.00 eV above the conduction-band bottom, and the electron gains up to 0.16 eV by exchange with itself.", "Places off the site weren't searched at a charge of +2, and so small an ion may lie lower at one. Only the nearest neighbours are listed, so longer bonds may be left out.", "The remaining notes are on the crystal's structure and ground state.", "Its cell's c ends 8% longer than in the measured structure from which it began, which is beyond the usual error."]}, "run_times": {"this_property": ["Our DFT code, r²SCAN single point, 2 runs (5 atoms): 3 s (150 k-points) and 5 s (588 k-points) on 4 vCPUs (AMD EPYC).", "Our DFT code, HSE06 single point with band energies (5 atoms, 180 k-points, bands at 2 k-points): 19 s on 16 vCPUs (AMD EPYC).", "Our DFT code, r²SCAN single point with band energies (5 atoms, 256 k-points, bands at 4 k-points): 7 s on 4 vCPUs (Intel Xeon).", "Our DFT code, r²SCAN DFPT Γ-point phonons, permittivity and Born charges with their ground state (5 atoms, 150 k-points, further k-points of its own for the field's response): 19 s on 4 vCPUs (Intel Xeon 6975P-C).", "pydefect, finite-size charge corrections, 12 runs: 2 to 3 s each on 4 vCPUs, summing to 26 s.", "Its runs, timed or not, include those on the perfect crystal, and the semilocal search for the defect's structures."]}}